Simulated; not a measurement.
{"material": "monolayer PdS₂ on NbC(100)", "family": "contacts to monolayer semiconductors", "design": {"channel": "PdS2", "contact": "NbC", "face": null}, "system": "monolayer PdS₂ on NbC(100)", "channel": "PdS₂", "contact": "NbC", "contact_structure": "rock salt", "contact_face": "(100)", "method": "One unstrained sheet on a slab of the contact, relaxed in r²SCAN+rVV10 by our DFT code, with 0.1 eV of Gaussian smearing, from a structure that the learned potential PET-MAD had chosen and relaxed. The free sheet's HSE06 band edges, with spin–orbit shifts from r²SCAN in VASP, are placed by the electrostatic potential at the sheet's innermost atoms. The values are the cells' weighted mean.", "check_against_measurements": {"summary": "Against published spectra of 18 monolayers on clean conductors (such as those of Bruix et al.), hole barriers were 0.20 eV off (root mean square, and 0.64 at worst), and the change from one channel to another 0.13 eV off, while three monolayer transistors' electron barriers (Xing et al. and Liu et al.) were 0.16 to 0.63 eV under the calculated ones. The change from one contact to another is much less sure: in those spectra it was 0.23 eV off, no better than predicting no change (0.20), and in devices, mostly of thicker flakes that were calculated as one sheet, it was 0.34 eV off against 0.42, a gain that rests on one laboratory's series, with only 5 of 14 large calculated changes measured at half their size or more. One more measured contact gave no result, as its relaxation didn't settle. A later comparison, with one spectrum each of MoSSe, WSSe, PtTe₂, phosphorene, arsenene and PbI₂ (such as that of Sakano et al.), was worse: their hole barriers were 0.38 eV off (0.73 for phosphorene), and a change of channel 0.41 eV, against 0.73 for predicting none. Beyond those, only the dichalcogenides of Mo and W, PtSe₂, InSe and GaSe were compared. The other properties, the metallic compounds and most of the other contacts weren't.", "properties": {"electron barrier": {"bar": "missed, with an error of 0.23 eV in a change of contact in spectra, against 0.20 for predicting no change, though it met the bar in devices and, over all the spectra, for a change of channel", "least_change_taken_as_resolved": "0.45 eV"}, "hole barrier": {"bar": "missed, with an error of 0.23 eV in a change of contact in spectra, against 0.20 for predicting no change, though it met the bar in devices and, over all the spectra, for a change of channel", "least_change_taken_as_resolved": "0.45 eV"}}, "failed": {"a barrier's change between two contacts, against spectra": "an error in a change of 0.23 eV, against a bar of 0.40 and 0.20 for predicting no change, though it beat that against devices"}}, "limits": "This is an ideal, clean and static contact to an undoped sheet, unlike a metal that is evaporated straight onto one. The free sheet's edges are moved rigidly, which leaves out the contact's screening of the gap and the mixing of their states. Barriers read from transistors can be far lower. Only pure Fe, Co and Ni have spin, and no charge density wave is looked for, though a contact's free top layer can relax into one. The sheet can shift one thin slab's work function by up to about 0.3 eV.", "caution": "Some of these results are doubtful; see the notes after them.", "definitions": "The electron barrier is the sheet's conduction edge less the Fermi level, and the hole barrier the Fermi level less its valence edge. The spacing is between the two facing planes of atoms. The work of separation parts the two without letting either relax.", "free_sheet": {"structure": "pentagonal", "lattice_A": [5.407, 5.526], "ionisation_energy_eV": 6.224, "electron_affinity_eV": 3.987}, "values": {"electron_barrier_eV": 0.612, "hole_barrier_eV": 1.625, "work_function_of_slab_underside_eV": 3.703, "vacuum_level_change_on_adding_sheet_eV": 0.773, "rigid_work_of_separation_J_per_m2": 0.946, "spacing_between_outer_planes_A": 2.704}, "cells": [{"contact_thickness": "4 planes", "contact_strains": [0.0378, -0.0414], "area_A2": 179.28, "weight": 0.5, "values": {"electron_barrier_eV": 0.615, "hole_barrier_eV": 1.622, "work_function_of_slab_underside_eV": 3.679, "vacuum_level_change_on_adding_sheet_eV": 0.786, "rigid_work_of_separation_J_per_m2": 0.941, "spacing_between_outer_planes_A": 2.717}, "largest_force_eV_per_A": 0.024, "structure_from_learned_potential": {"cell_A": [[0.0, 11.052, 0.0], [-16.221, 0.0, 0.0], [0.0, 0.0, 25.088]], "symbols": ["S", "S", "Pd", "Pd", "S", "S", "S", "S", "Pd", "Pd", "S", "S", "S", "S", "Pd", "Pd", "S", "S", "S", "S", "Pd", "Pd", "S", "S", "S", "S", "Pd", "Pd", "S", "S", "S", "S", "Pd", "Pd", "S", "S", "Nb", "Nb", "Nb", "Nb", "Nb", "Nb", "Nb", "Nb", "Nb", "Nb", "Nb", "Nb", "Nb", "Nb", "Nb", "Nb", "Nb", "Nb", "C", "C", "C", "C", "C", "C", "C", "C", "C", "C", "C", "C", "C", "C", "C", "C", "C", "C", "Nb", "Nb", "Nb", "Nb", "Nb", "Nb", "Nb", "Nb", "Nb", "Nb", "Nb", "Nb", "Nb", "Nb", "Nb", "Nb", "Nb", "Nb", "C", "C", "C", "C", "C", "C", "C", "C", "C", "C", "C", "C", "C", "C", "C", "C", "C", "C", "Nb", "Nb", "Nb", "Nb", "Nb", "Nb", "Nb", "Nb", "Nb", "Nb", "Nb", "Nb", "Nb", "Nb", "Nb", "Nb", "Nb", "Nb", "C", "C", "C", "C", "C", "C", "C", "C", "C", "C", "C", "C", "C", "C", "C", "C", "C", "C", "Nb", "Nb", "Nb", "Nb", "Nb", "Nb", "Nb", "Nb", "Nb", "Nb", "Nb", "Nb", "Nb", "Nb", "Nb", "Nb", "Nb", "Nb", "C", "C", "C", "C", "C", "C", "C", "C", "C", "C", "C", "C", "C", "C", "C", "C", "C", "C"], "positions_A": [[-11.238, 0.654, 17.232], [-9.689, 3.465, 17.365], [-9.044, 1.336, 16.739], [-6.321, 4.132, 17.343], [-8.338, 4.822, 16.485], [-6.837, 2.031, 16.608], [-11.174, 6.179, 17.651], [-9.655, 9.059, 17.422], [-9.026, 6.908, 17.002], [-6.256, 9.633, 17.311], [-8.249, 10.233, 16.409], [-6.73, 7.456, 16.681], [-5.798, 0.758, 17.908], [-4.202, 3.434, 17.869], [-3.705, 1.287, 17.105], [-1.007, 4.055, 17.316], [-3.14, 4.729, 16.618], [-1.62, 2.003, 16.494], [-5.758, 6.275, 18.088], [-4.105, 9.022, 17.97], [-3.638, 6.844, 17.338], [-0.956, 9.546, 17.149], [-3.105, 10.129, 16.517], [-1.462, 7.339, 16.604], [-0.519, 0.657, 17.704], [1.115, 3.343, 17.932], [1.599, 1.218, 17.076], [4.374, 4.076, 16.874], [2.082, 4.635, 16.607], [3.614, 1.956, 16.338], [-0.46, 6.185, 18.045], [1.181, 8.962, 18.005], [1.668, 6.766, 17.384], [4.393, 9.54, 16.709], [2.113, 10.012, 16.472], [3.747, 7.28, 16.469], [-2.739, 9.225, 13.708], [-0.917, 6.764, 13.722], [-7.244, 9.817, 13.706], [-5.437, 7.354, 13.688], [-3.613, 4.889, 13.722], [-1.756, 2.437, 13.714], [0.006, 0.002, 13.655], [-11.695, 10.429, 13.655], [-9.914, 7.971, 13.652], [-8.148, 5.483, 13.726], [-6.288, 3.046, 13.679], [-4.511, 0.612, 13.658], [-14.444, 8.63, 13.68], [-12.597, 6.187, 13.716], [-10.831, 3.695, 13.655], [-9.028, 1.24, 13.666], [-15.286, 4.32, 13.703], [-13.49, 1.84, 13.72], [-15.74, 2.156, 13.845], [-13.951, 10.772, 13.769], [-4.06, 2.741, 13.855], [-2.245, 0.301, 13.809], [-0.445, 8.92, 13.845], [-14.873, 6.47, 13.858], [-13.039, 4.008, 13.804], [-8.566, 3.341, 13.808], [-6.753, 0.894, 13.8], [-4.987, 9.507, 13.839], [-3.184, 7.059, 13.851], [-1.33, 4.607, 13.854], [-11.218, 1.538, 13.788], [-9.508, 10.117, 13.778], [-7.695, 7.665, 13.817], [-5.864, 5.204, 13.868], [-12.16, 8.322, 13.778], [-10.375, 5.83, 13.859], [-2.253, 0.307, 11.519], [-0.451, 8.903, 11.519], [-6.759, 0.921, 11.519], [-4.956, 9.517, 11.519], [-3.154, 7.061, 11.519], [-1.352, 4.605, 11.519], [-15.77, 2.149, 11.519], [-11.265, 1.535, 11.519], [-9.462, 10.131, 11.519], [-7.66, 7.675, 11.519], [-5.858, 5.219, 11.519], [-4.055, 2.763, 11.519], [-13.968, 10.745, 11.519], [-12.166, 8.289, 11.519], [-10.363, 5.833, 11.519], [-8.561, 3.377, 11.519], [-14.869, 6.447, 11.519], [-13.067, 3.991, 11.519], [-15.32, 4.298, 11.589], [-13.518, 1.842, 11.589], [-3.605, 4.912, 11.589], [-1.802, 2.456, 11.589], [-16.221, 0.0, 11.589], [-14.419, 8.596, 11.589], [-12.616, 6.14, 11.589], [-8.11, 5.526, 11.589], [-6.308, 3.07, 11.589], [-4.506, 0.614, 11.589], [-2.704, 9.21, 11.589], [-0.901, 6.754, 11.589], [-10.814, 3.684, 11.589], [-9.012, 1.228, 11.589], [-7.209, 9.824, 11.589], [-5.407, 7.368, 11.589], [-11.715, 10.438, 11.589], [-9.913, 7.982, 11.589], [-1.802, 2.456, 9.36], [-16.221, 0.0, 9.36], [-6.308, 3.07, 9.36], [-4.506, 0.614, 9.36], [-2.704, 9.21, 9.36], [-0.901, 6.754, 9.36], [-15.32, 4.298, 9.36], [-10.814, 3.684, 9.36], [-9.012, 1.228, 9.36], [-7.209, 9.824, 9.36], [-5.407, 7.368, 9.36], [-3.605, 4.912, 9.36], [-13.518, 1.842, 9.36], [-11.715, 10.438, 9.36], [-9.913, 7.982, 9.36], [-8.11, 5.526, 9.36], [-14.419, 8.596, 9.36], [-12.616, 6.14, 9.36], [-14.869, 6.447, 9.27], [-13.067, 3.991, 9.27], [-3.154, 7.061, 9.27], [-1.352, 4.605, 9.27], [-15.77, 2.149, 9.27], [-13.968, 10.745, 9.27], [-12.166, 8.289, 9.27], [-7.66, 7.675, 9.27], [-5.858, 5.219, 9.27], [-4.055, 2.763, 9.27], [-2.253, 0.307, 9.27], [-0.451, 8.903, 9.27], [-10.363, 5.833, 9.27], [-8.561, 3.377, 9.27], [-6.759, 0.921, 9.27], [-4.956, 9.517, 9.27], [-11.265, 1.535, 9.27], [-9.462, 10.131, 9.27], [-1.352, 4.605, 7.208], [-15.77, 2.149, 7.208], [-5.858, 5.219, 7.208], [-4.055, 2.763, 7.208], [-2.253, 0.307, 7.208], [-0.451, 8.903, 7.208], [-14.869, 6.447, 7.208], [-10.363, 5.833, 7.208], [-8.561, 3.377, 7.208], [-6.759, 0.921, 7.208], [-4.956, 9.517, 7.208], [-3.154, 7.061, 7.208], [-13.067, 3.991, 7.208], [-11.265, 1.535, 7.208], [-9.462, 10.131, 7.208], [-7.66, 7.675, 7.208], [-13.968, 10.745, 7.208], [-12.166, 8.289, 7.208], [-14.419, 8.596, 7.0], [-12.616, 6.14, 7.0], [-2.704, 9.21, 7.0], [-0.901, 6.754, 7.0], [-15.32, 4.298, 7.0], [-13.518, 1.842, 7.0], [-11.715, 10.438, 7.0], [-7.209, 9.824, 7.0], [-5.407, 7.368, 7.0], [-3.605, 4.912, 7.0], [-1.802, 2.456, 7.0], [-16.221, 0.0, 7.0], [-9.913, 7.982, 7.0], [-8.11, 5.526, 7.0], [-6.308, 3.07, 7.0], [-4.506, 0.614, 7.0], [-10.814, 3.684, 7.0], [-9.012, 1.228, 7.0]]}, "structure_after_dft": {"cell_A": [[0.0, 11.052, 0.0], [-16.221, 0.0, 0.0], [0.0, 0.0, 25.088]], "symbols": ["S", "S", "Pd", "Pd", "S", "S", "S", "S", "Pd", "Pd", "S", "S", "S", "S", "Pd", "Pd", "S", "S", "S", "S", "Pd", "Pd", "S", "S", "S", "S", "Pd", "Pd", "S", "S", "S", "S", "Pd", "Pd", "S", "S", "Nb", "Nb", "Nb", "Nb", "Nb", "Nb", "Nb", "Nb", "Nb", "Nb", "Nb", "Nb", "Nb", "Nb", "Nb", "Nb", "Nb", "Nb", "C", "C", "C", "C", "C", "C", "C", "C", "C", "C", "C", "C", "C", "C", "C", "C", "C", "C", "Nb", "Nb", "Nb", "Nb", "Nb", "Nb", "Nb", "Nb", "Nb", "Nb", "Nb", "Nb", "Nb", "Nb", "Nb", "Nb", "Nb", "Nb", "C", "C", "C", "C", "C", "C", "C", "C", "C", "C", "C", "C", "C", "C", "C", "C", "C", "C", "Nb", "Nb", "Nb", "Nb", "Nb", "Nb", "Nb", "Nb", "Nb", "Nb", "Nb", "Nb", "Nb", "Nb", "Nb", "Nb", "Nb", "Nb", "C", "C", "C", "C", "C", "C", "C", "C", "C", "C", "C", "C", "C", "C", "C", "C", "C", "C", "Nb", "Nb", "Nb", "Nb", "Nb", "Nb", "Nb", "Nb", "Nb", "Nb", "Nb", "Nb", "Nb", "Nb", "Nb", "Nb", "Nb", "Nb", "C", "C", "C", "C", "C", "C", "C", "C", "C", "C", "C", "C", "C", "C", "C", "C", "C", "C"], "positions_A": [[-11.429, 0.654, 17.109], [-9.992, 3.491, 16.313], [-9.207, 1.329, 16.595], [-6.448, 4.181, 17.289], [-8.414, 4.91, 16.288], [-7.002, 2.105, 16.511], [-11.366, 6.166, 17.678], [-9.846, 9.028, 17.493], [-9.219, 6.914, 16.962], [-6.382, 9.633, 17.16], [-8.474, 10.208, 16.474], [-6.863, 7.449, 16.597], [-5.913, 0.763, 17.713], [-4.319, 3.453, 17.77], [-3.825, 1.324, 16.937], [-1.181, 4.078, 17.262], [-3.28, 4.743, 16.498], [-1.7, 2.0, 16.444], [-5.877, 6.319, 18.048], [-4.209, 9.057, 17.822], [-3.767, 6.869, 17.193], [-1.082, 9.554, 17.078], [-3.192, 10.146, 16.351], [-1.569, 7.334, 16.49], [-0.715, 0.654, 17.753], [0.927, 3.367, 17.9], [1.395, 1.228, 17.052], [4.11, 4.109, 16.8], [1.803, 4.629, 16.5], [3.409, 1.936, 16.293], [-0.659, 6.226, 18.024], [1.046, 8.965, 17.947], [1.476, 6.775, 17.28], [4.226, 9.52, 16.672], [1.925, 9.984, 16.343], [3.613, 7.255, 16.428], [-2.732, 9.225, 13.678], [-0.916, 6.768, 13.698], [-7.224, 9.819, 13.668], [-5.434, 7.358, 13.674], [-3.617, 4.888, 13.706], [-1.766, 2.44, 13.686], [0.005, 0.001, 13.638], [-11.698, 10.429, 13.65], [-9.906, 7.975, 13.641], [-8.108, 5.509, 13.69], [-6.311, 3.039, 13.672], [-4.512, 0.613, 13.647], [-14.44, 8.624, 13.666], [-12.606, 6.182, 13.69], [-10.815, 3.698, 13.704], [-9.021, 1.219, 13.654], [-15.292, 4.318, 13.701], [-13.499, 1.84, 13.688], [-15.753, 2.152, 13.792], [-13.952, 10.766, 13.721], [-4.054, 2.746, 13.801], [-2.247, 0.301, 13.744], [-0.455, 8.919, 13.778], [-14.874, 6.466, 13.798], [-13.05, 4.001, 13.756], [-8.531, 3.354, 13.694], [-6.758, 0.892, 13.747], [-4.986, 9.509, 13.76], [-3.177, 7.064, 13.786], [-1.342, 4.606, 13.798], [-11.244, 1.533, 13.723], [-9.497, 10.126, 13.723], [-7.684, 7.679, 13.759], [-5.86, 5.209, 13.801], [-12.165, 8.314, 13.724], [-10.374, 5.84, 13.782], [-2.253, 0.307, 11.494], [-0.451, 8.903, 11.494], [-6.759, 0.921, 11.494], [-4.956, 9.517, 11.494], [-3.154, 7.061, 11.494], [-1.352, 4.605, 11.494], [-15.77, 2.149, 11.494], [-11.265, 1.535, 11.494], [-9.462, 10.131, 11.494], [-7.66, 7.675, 11.494], [-5.858, 5.219, 11.494], [-4.055, 2.763, 11.494], [-13.968, 10.745, 11.494], [-12.166, 8.289, 11.494], [-10.363, 5.833, 11.494], [-8.561, 3.377, 11.494], [-14.869, 6.447, 11.494], [-13.067, 3.991, 11.494], [-15.32, 4.298, 11.589], [-13.518, 1.842, 11.589], [-3.605, 4.912, 11.589], [-1.802, 2.456, 11.589], [-16.221, 0.0, 11.589], [-14.419, 8.596, 11.589], [-12.616, 6.14, 11.589], [-8.11, 5.526, 11.589], [-6.308, 3.07, 11.589], [-4.506, 0.614, 11.589], [-2.704, 9.21, 11.589], [-0.901, 6.754, 11.589], [-10.814, 3.684, 11.589], [-9.012, 1.228, 11.589], [-7.209, 9.824, 11.589], [-5.407, 7.368, 11.589], [-11.715, 10.438, 11.589], [-9.913, 7.982, 11.589], [-1.802, 2.456, 9.369], [-16.221, 0.0, 9.369], [-6.308, 3.07, 9.369], [-4.506, 0.614, 9.369], [-2.704, 9.21, 9.369], [-0.901, 6.754, 9.369], [-15.32, 4.298, 9.369], [-10.814, 3.684, 9.369], [-9.012, 1.228, 9.369], [-7.209, 9.824, 9.369], [-5.407, 7.368, 9.369], [-3.605, 4.912, 9.369], [-13.518, 1.842, 9.369], [-11.715, 10.438, 9.369], [-9.913, 7.982, 9.369], [-8.11, 5.526, 9.369], [-14.419, 8.596, 9.369], [-12.616, 6.14, 9.369], [-14.869, 6.447, 9.242], [-13.067, 3.991, 9.242], [-3.154, 7.061, 9.242], [-1.352, 4.605, 9.242], [-15.77, 2.149, 9.242], [-13.968, 10.745, 9.242], [-12.166, 8.289, 9.242], [-7.66, 7.675, 9.242], [-5.858, 5.219, 9.242], [-4.055, 2.763, 9.242], [-2.253, 0.307, 9.242], [-0.451, 8.903, 9.242], [-10.363, 5.833, 9.242], [-8.561, 3.377, 9.242], [-6.759, 0.921, 9.242], [-4.956, 9.517, 9.242], [-11.265, 1.535, 9.242], [-9.462, 10.131, 9.242], [-1.352, 4.605, 7.199], [-15.77, 2.149, 7.199], [-5.858, 5.219, 7.199], [-4.055, 2.763, 7.199], [-2.253, 0.307, 7.199], [-0.451, 8.903, 7.199], [-14.869, 6.447, 7.199], [-10.363, 5.833, 7.199], [-8.561, 3.377, 7.199], [-6.759, 0.921, 7.199], [-4.956, 9.517, 7.199], [-3.154, 7.061, 7.199], [-13.067, 3.991, 7.199], [-11.265, 1.535, 7.199], [-9.462, 10.131, 7.199], [-7.66, 7.675, 7.199], [-13.968, 10.745, 7.199], [-12.166, 8.289, 7.199], [-14.419, 8.596, 7.034], [-12.616, 6.14, 7.034], [-2.704, 9.21, 7.034], [-0.901, 6.754, 7.034], [-15.32, 4.298, 7.034], [-13.518, 1.842, 7.034], [-11.715, 10.438, 7.034], [-7.209, 9.824, 7.034], [-5.407, 7.368, 7.034], [-3.605, 4.912, 7.034], [-1.802, 2.456, 7.034], [-16.221, 0.0, 7.034], [-9.913, 7.982, 7.034], [-8.11, 5.526, 7.034], [-6.308, 3.07, 7.034], [-4.506, 0.614, 7.034], [-10.814, 3.684, 7.034], [-9.012, 1.228, 7.034]]}}, {"contact_thickness": "5 planes", "contact_strains": [0.0378, -0.0414], "area_A2": 179.28, "weight": 0.5, "values": {"electron_barrier_eV": 0.609, "hole_barrier_eV": 1.628, "work_function_of_slab_underside_eV": 3.728, "vacuum_level_change_on_adding_sheet_eV": 0.76, "rigid_work_of_separation_J_per_m2": 0.951, "spacing_between_outer_planes_A": 2.691}, "largest_force_eV_per_A": 0.017, "structure_from_learned_potential": {"cell_A": [[0.0, 11.052, 0.0], [-16.221, 0.0, 0.0], [0.0, 0.0, 27.325]], "symbols": ["S", "S", "Pd", "Pd", "S", "S", "S", "S", "Pd", "Pd", "S", "S", "S", "S", "Pd", "Pd", "S", "S", "S", "S", "Pd", "Pd", "S", "S", "S", "S", "Pd", "Pd", "S", "S", "S", "S", "Pd", "Pd", "S", "S", "Nb", "Nb", "Nb", "Nb", "Nb", "Nb", "Nb", "Nb", "Nb", "Nb", "Nb", "Nb", "Nb", "Nb", "Nb", "Nb", "Nb", "Nb", "C", "C", "C", "C", "C", "C", "C", "C", "C", "C", "C", "C", "C", "C", "C", "C", "C", "C", "Nb", "Nb", "Nb", "Nb", "Nb", "Nb", "Nb", "Nb", "Nb", "Nb", "Nb", "Nb", "Nb", "Nb", "Nb", "Nb", "Nb", "Nb", "C", "C", "C", "C", "C", "C", "C", "C", "C", "C", "C", "C", "C", "C", "C", "C", "C", "C", "Nb", "Nb", "Nb", "Nb", "Nb", "Nb", "Nb", "Nb", "Nb", "Nb", "Nb", "Nb", "Nb", "Nb", "Nb", "Nb", "Nb", "Nb", "C", "C", "C", "C", "C", "C", "C", "C", "C", "C", "C", "C", "C", "C", "C", "C", "C", "C", "Nb", "Nb", "Nb", "Nb", "Nb", "Nb", "Nb", "Nb", "Nb", "Nb", "Nb", "Nb", "Nb", "Nb", "Nb", "Nb", "Nb", "Nb", "C", "C", "C", "C", "C", "C", "C", "C", "C", "C", "C", "C", "C", "C", "C", "C", "C", "C", "Nb", "Nb", "Nb", "Nb", "Nb", "Nb", "Nb", "Nb", "Nb", "Nb", "Nb", "Nb", "Nb", "Nb", "Nb", "Nb", "Nb", "Nb", "C", "C", "C", "C", "C", "C", "C", "C", "C", "C", "C", "C", "C", "C", "C", "C", "C", "C"], "positions_A": [[-11.268, 9.869, 20.292], [-9.624, 12.647, 20.258], [-9.139, 10.45, 19.634], [-6.415, 13.226, 18.954], [-8.696, 13.696, 18.721], [-7.062, 10.965, 18.714], [-11.327, 15.395, 19.95], [-9.693, 18.081, 20.182], [-9.207, 15.955, 19.325], [-6.433, 18.815, 19.12], [-8.727, 19.372, 18.856], [-7.195, 16.693, 18.587], [-5.758, 9.866, 19.895], [-4.24, 12.745, 19.658], [-3.612, 10.595, 19.237], [-0.839, 13.318, 19.538], [-2.834, 13.919, 18.646], [-1.313, 11.139, 18.913], [-5.825, 15.39, 19.479], [-4.274, 18.204, 19.603], [-3.632, 16.074, 18.981], [-0.905, 18.871, 19.58], [-2.923, 19.561, 18.724], [-1.428, 16.774, 18.846], [-0.342, 9.962, 20.325], [1.312, 12.71, 20.205], [1.779, 10.53, 19.579], [4.461, 13.231, 19.396], [2.317, 13.81, 18.75], [3.956, 11.024, 18.849], [-0.381, 15.495, 20.132], [1.213, 18.168, 20.099], [1.711, 16.023, 19.327], [4.408, 18.792, 19.56], [2.276, 19.469, 18.857], [3.799, 16.742, 18.735], [-2.742, 9.167, 15.983], [-0.882, 6.73, 15.936], [-7.191, 9.869, 15.972], [-5.423, 7.379, 15.909], [-3.621, 4.922, 15.92], [-1.837, 2.448, 15.963], [-0.031, -0.016, 15.946], [-11.731, 10.449, 15.979], [-9.882, 8.004, 15.958], [-8.084, 5.525, 15.975], [-6.291, 3.061, 15.909], [-4.51, 0.601, 15.906], [-14.425, 8.572, 15.98], [-12.571, 6.119, 15.969], [-10.806, 3.685, 15.909], [-9.036, 1.261, 15.935], [-15.325, 4.296, 15.913], [-13.554, 1.857, 15.965], [-15.802, 2.138, 16.093], [-13.998, 10.742, 16.104], [-4.102, 2.747, 16.031], [-2.289, 0.295, 16.067], [-0.457, 8.888, 16.124], [-14.873, 6.425, 16.11], [-13.058, 3.985, 16.06], [-8.543, 3.404, 16.023], [-6.755, 0.952, 16.029], [-4.97, 9.513, 16.116], [-3.16, 7.024, 16.059], [-1.346, 4.576, 16.051], [-11.259, 1.552, 16.099], [-9.467, 10.153, 16.114], [-7.632, 7.692, 16.056], [-5.81, 5.221, 16.042], [-12.143, 8.291, 16.107], [-10.33, 5.84, 16.1], [-2.253, 0.307, 13.79], [-0.451, 8.903, 13.79], [-6.759, 0.921, 13.79], [-4.956, 9.517, 13.79], [-3.154, 7.061, 13.79], [-1.352, 4.605, 13.79], [-15.77, 2.149, 13.79], [-11.265, 1.535, 13.79], [-9.462, 10.131, 13.79], [-7.66, 7.675, 13.79], [-5.858, 5.219, 13.79], [-4.055, 2.763, 13.79], [-13.968, 10.745, 13.79], [-12.166, 8.289, 13.79], [-10.363, 5.833, 13.79], [-8.561, 3.377, 13.79], [-14.869, 6.447, 13.79], [-13.067, 3.991, 13.79], [-15.32, 4.298, 13.828], [-13.518, 1.842, 13.828], [-3.605, 4.912, 13.828], [-1.802, 2.456, 13.828], [-16.221, 0.0, 13.828], [-14.419, 8.596, 13.828], [-12.616, 6.14, 13.828], [-8.11, 5.526, 13.828], [-6.308, 3.07, 13.828], [-4.506, 0.614, 13.828], [-2.704, 9.21, 13.828], [-0.901, 6.754, 13.828], [-10.814, 3.684, 13.828], [-9.012, 1.228, 13.828], [-7.209, 9.824, 13.828], [-5.407, 7.368, 13.828], [-11.715, 10.438, 13.828], [-9.913, 7.982, 13.828], [-1.802, 2.456, 11.551], [-16.221, 0.0, 11.551], [-6.308, 3.07, 11.551], [-4.506, 0.614, 11.551], [-2.704, 9.21, 11.551], [-0.901, 6.754, 11.551], [-15.32, 4.298, 11.551], [-10.814, 3.684, 11.551], [-9.012, 1.228, 11.551], [-7.209, 9.824, 11.551], [-5.407, 7.368, 11.551], [-3.605, 4.912, 11.551], [-13.518, 1.842, 11.551], [-11.715, 10.438, 11.551], [-9.913, 7.982, 11.551], [-8.11, 5.526, 11.551], [-14.419, 8.596, 11.551], [-12.616, 6.14, 11.551], [-14.869, 6.447, 11.558], [-13.067, 3.991, 11.558], [-3.154, 7.061, 11.558], [-1.352, 4.605, 11.558], [-15.77, 2.149, 11.558], [-13.968, 10.745, 11.558], [-12.166, 8.289, 11.558], [-7.66, 7.675, 11.558], [-5.858, 5.219, 11.558], [-4.055, 2.763, 11.558], [-2.253, 0.307, 11.558], [-0.451, 8.903, 11.558], [-10.363, 5.833, 11.558], [-8.561, 3.377, 11.558], [-6.759, 0.921, 11.558], [-4.956, 9.517, 11.558], [-11.265, 1.535, 11.558], [-9.462, 10.131, 11.558], [-1.352, 4.605, 9.347], [-15.77, 2.149, 9.347], [-5.858, 5.219, 9.347], [-4.055, 2.763, 9.347], [-2.253, 0.307, 9.347], [-0.451, 8.903, 9.347], [-14.869, 6.447, 9.347], [-10.363, 5.833, 9.347], [-8.561, 3.377, 9.347], [-6.759, 0.921, 9.347], [-4.956, 9.517, 9.347], [-3.154, 7.061, 9.347], [-13.067, 3.991, 9.347], [-11.265, 1.535, 9.347], [-9.462, 10.131, 9.347], [-7.66, 7.675, 9.347], [-13.968, 10.745, 9.347], [-12.166, 8.289, 9.347], [-14.419, 8.596, 9.285], [-12.616, 6.14, 9.285], [-2.704, 9.21, 9.285], [-0.901, 6.754, 9.285], [-15.32, 4.298, 9.285], [-13.518, 1.842, 9.285], [-11.715, 10.438, 9.285], [-7.209, 9.824, 9.285], [-5.407, 7.368, 9.285], [-3.605, 4.912, 9.285], [-1.802, 2.456, 9.285], [-16.221, 0.0, 9.285], [-9.913, 7.982, 9.285], [-8.11, 5.526, 9.285], [-6.308, 3.07, 9.285], [-4.506, 0.614, 9.285], [-10.814, 3.684, 9.285], [-9.012, 1.228, 9.285], [-0.901, 6.754, 7.212], [-15.32, 4.298, 7.212], [-5.407, 7.368, 7.212], [-3.605, 4.912, 7.212], [-1.802, 2.456, 7.212], [-16.221, 0.0, 7.212], [-14.419, 8.596, 7.212], [-9.913, 7.982, 7.212], [-8.11, 5.526, 7.212], [-6.308, 3.07, 7.212], [-4.506, 0.614, 7.212], [-2.704, 9.21, 7.212], [-12.616, 6.14, 7.212], [-10.814, 3.684, 7.212], [-9.012, 1.228, 7.212], [-7.209, 9.824, 7.212], [-13.518, 1.842, 7.212], [-11.715, 10.438, 7.212], [-13.968, 10.745, 7.0], [-12.166, 8.289, 7.0], [-2.253, 0.307, 7.0], [-0.451, 8.903, 7.0], [-14.869, 6.447, 7.0], [-13.067, 3.991, 7.0], [-11.265, 1.535, 7.0], [-6.759, 0.921, 7.0], [-4.956, 9.517, 7.0], [-3.154, 7.061, 7.0], [-1.352, 4.605, 7.0], [-15.77, 2.149, 7.0], [-9.462, 10.131, 7.0], [-7.66, 7.675, 7.0], [-5.858, 5.219, 7.0], [-4.055, 2.763, 7.0], [-10.363, 5.833, 7.0], [-8.561, 3.377, 7.0]]}, "structure_after_dft": {"cell_A": [[0.0, 11.052, 0.0], [-16.221, 0.0, 0.0], [0.0, 0.0, 27.325]], "symbols": ["S", "S", "Pd", "Pd", "S", "S", "S", "S", "Pd", "Pd", "S", "S", "S", "S", "Pd", "Pd", "S", "S", "S", "S", "Pd", "Pd", "S", "S", "S", "S", "Pd", "Pd", "S", "S", "S", "S", "Pd", "Pd", "S", "S", "Nb", "Nb", "Nb", "Nb", "Nb", "Nb", "Nb", "Nb", "Nb", "Nb", "Nb", "Nb", "Nb", "Nb", "Nb", "Nb", "Nb", "Nb", "C", "C", "C", "C", "C", "C", "C", "C", "C", "C", "C", "C", "C", "C", "C", "C", "C", "C", "Nb", "Nb", "Nb", "Nb", "Nb", "Nb", "Nb", "Nb", "Nb", "Nb", "Nb", "Nb", "Nb", "Nb", "Nb", "Nb", "Nb", "Nb", "C", "C", "C", "C", "C", "C", "C", "C", "C", "C", "C", "C", "C", "C", "C", "C", "C", "C", "Nb", "Nb", "Nb", "Nb", "Nb", "Nb", "Nb", "Nb", "Nb", "Nb", "Nb", "Nb", "Nb", "Nb", "Nb", "Nb", "Nb", "Nb", "C", "C", "C", "C", "C", "C", "C", "C", "C", "C", "C", "C", "C", "C", "C", "C", "C", "C", "Nb", "Nb", "Nb", "Nb", "Nb", "Nb", "Nb", "Nb", "Nb", "Nb", "Nb", "Nb", "Nb", "Nb", "Nb", "Nb", "Nb", "Nb", "C", "C", "C", "C", "C", "C", "C", "C", "C", "C", "C", "C", "C", "C", "C", "C", "C", "C", "Nb", "Nb", "Nb", "Nb", "Nb", "Nb", "Nb", "Nb", "Nb", "Nb", "Nb", "Nb", "Nb", "Nb", "Nb", "Nb", "Nb", "Nb", "C", "C", "C", "C", "C", "C", "C", "C", "C", "C", "C", "C", "C", "C", "C", "C", "C", "C"], "positions_A": [[-11.472, 9.887, 20.264], [-9.771, 12.625, 20.189], [-9.337, 10.435, 19.533], [-6.584, 13.184, 18.941], [-8.874, 13.638, 18.586], [-7.197, 10.911, 18.681], [-11.539, 15.381, 19.956], [-9.896, 18.072, 20.155], [-9.426, 15.942, 19.283], [-6.693, 18.822, 19.094], [-8.998, 19.341, 18.765], [-7.412, 16.663, 18.554], [-5.956, 9.833, 19.954], [-4.432, 12.699, 19.758], [-3.812, 10.58, 19.225], [-0.982, 13.313, 19.438], [-3.07, 13.888, 18.731], [-1.46, 11.129, 18.864], [-6.03, 15.369, 19.382], [-4.596, 18.212, 18.534], [-3.81, 16.059, 18.889], [-1.05, 18.898, 19.549], [-3.02, 19.629, 18.557], [-1.604, 16.815, 18.8], [-0.468, 9.984, 20.303], [1.197, 12.725, 20.075], [1.636, 10.537, 19.439], [4.32, 13.224, 19.313], [2.21, 13.812, 18.592], [3.837, 11.001, 18.724], [-0.504, 15.488, 20.006], [1.088, 18.178, 20.015], [1.572, 16.044, 19.191], [4.221, 18.795, 19.501], [2.124, 19.471, 18.734], [3.68, 16.734, 18.659], [-2.706, 9.189, 15.961], [-0.902, 6.726, 15.944], [-7.189, 9.875, 15.968], [-5.404, 7.382, 15.968], [-3.606, 4.9, 15.925], [-1.813, 2.449, 15.939], [-0.032, -0.017, 15.949], [-11.744, 10.456, 15.98], [-9.878, 8.007, 15.977], [-8.088, 5.524, 15.966], [-6.286, 3.06, 15.922], [-4.495, 0.604, 15.913], [-14.43, 8.562, 15.986], [-12.561, 6.118, 15.965], [-10.804, 3.682, 15.908], [-9.039, 1.256, 15.944], [-15.337, 4.303, 15.917], [-13.563, 1.868, 15.959], [-15.803, 2.14, 16.047], [-13.994, 10.748, 16.061], [-4.097, 2.76, 16.004], [-2.28, 0.312, 16.041], [-0.455, 8.892, 16.087], [-14.875, 6.426, 16.082], [-13.064, 3.982, 16.023], [-8.538, 3.399, 16.005], [-6.756, 0.949, 16.005], [-4.967, 9.526, 16.073], [-3.118, 7.033, 15.976], [-1.356, 4.572, 16.04], [-11.266, 1.556, 16.063], [-9.466, 10.153, 16.08], [-7.636, 7.684, 16.032], [-5.831, 5.218, 16.003], [-12.152, 8.29, 16.072], [-10.342, 5.834, 16.082], [-2.253, 0.307, 13.802], [-0.451, 8.903, 13.802], [-6.759, 0.921, 13.802], [-4.956, 9.517, 13.802], [-3.154, 7.061, 13.802], [-1.352, 4.605, 13.802], [-15.77, 2.149, 13.802], [-11.265, 1.535, 13.802], [-9.462, 10.131, 13.802], [-7.66, 7.675, 13.802], [-5.858, 5.219, 13.802], [-4.055, 2.763, 13.802], [-13.968, 10.745, 13.802], [-12.166, 8.289, 13.802], [-10.363, 5.833, 13.802], [-8.561, 3.377, 13.802], [-14.869, 6.447, 13.802], [-13.067, 3.991, 13.802], [-15.32, 4.298, 13.805], [-13.518, 1.842, 13.805], [-3.605, 4.912, 13.805], [-1.802, 2.456, 13.805], [-16.221, 0.0, 13.805], [-14.419, 8.596, 13.805], [-12.616, 6.14, 13.805], [-8.11, 5.526, 13.805], [-6.308, 3.07, 13.805], [-4.506, 0.614, 13.805], [-2.704, 9.21, 13.805], [-0.901, 6.754, 13.805], [-10.814, 3.684, 13.805], [-9.012, 1.228, 13.805], [-7.209, 9.824, 13.805], [-5.407, 7.368, 13.805], [-11.715, 10.438, 13.805], [-9.913, 7.982, 13.805], [-1.802, 2.456, 11.556], [-16.221, 0.0, 11.556], [-6.308, 3.07, 11.556], [-4.506, 0.614, 11.556], [-2.704, 9.21, 11.556], [-0.901, 6.754, 11.556], [-15.32, 4.298, 11.556], [-10.814, 3.684, 11.556], [-9.012, 1.228, 11.556], [-7.209, 9.824, 11.556], [-5.407, 7.368, 11.556], [-3.605, 4.912, 11.556], [-13.518, 1.842, 11.556], [-11.715, 10.438, 11.556], [-9.913, 7.982, 11.556], [-8.11, 5.526, 11.556], [-14.419, 8.596, 11.556], [-12.616, 6.14, 11.556], [-14.869, 6.447, 11.561], [-13.067, 3.991, 11.561], [-3.154, 7.061, 11.561], [-1.352, 4.605, 11.561], [-15.77, 2.149, 11.561], [-13.968, 10.745, 11.561], [-12.166, 8.289, 11.561], [-7.66, 7.675, 11.561], [-5.858, 5.219, 11.561], [-4.055, 2.763, 11.561], [-2.253, 0.307, 11.561], [-0.451, 8.903, 11.561], [-10.363, 5.833, 11.561], [-8.561, 3.377, 11.561], [-6.759, 0.921, 11.561], [-4.956, 9.517, 11.561], [-11.265, 1.535, 11.561], [-9.462, 10.131, 11.561], [-1.352, 4.605, 9.336], [-15.77, 2.149, 9.336], [-5.858, 5.219, 9.336], [-4.055, 2.763, 9.336], [-2.253, 0.307, 9.336], [-0.451, 8.903, 9.336], [-14.869, 6.447, 9.336], [-10.363, 5.833, 9.336], [-8.561, 3.377, 9.336], [-6.759, 0.921, 9.336], [-4.956, 9.517, 9.336], [-3.154, 7.061, 9.336], [-13.067, 3.991, 9.336], [-11.265, 1.535, 9.336], [-9.462, 10.131, 9.336], [-7.66, 7.675, 9.336], [-13.968, 10.745, 9.336], [-12.166, 8.289, 9.336], [-14.419, 8.596, 9.304], [-12.616, 6.14, 9.304], [-2.704, 9.21, 9.304], [-0.901, 6.754, 9.304], [-15.32, 4.298, 9.304], [-13.518, 1.842, 9.304], [-11.715, 10.438, 9.304], [-7.209, 9.824, 9.304], [-5.407, 7.368, 9.304], [-3.605, 4.912, 9.304], [-1.802, 2.456, 9.304], [-16.221, 0.0, 9.304], [-9.913, 7.982, 9.304], [-8.11, 5.526, 9.304], [-6.308, 3.07, 9.304], [-4.506, 0.614, 9.304], [-10.814, 3.684, 9.304], [-9.012, 1.228, 9.304], [-0.901, 6.754, 7.212], [-15.32, 4.298, 7.212], [-5.407, 7.368, 7.212], [-3.605, 4.912, 7.212], [-1.802, 2.456, 7.212], [-16.221, 0.0, 7.212], [-14.419, 8.596, 7.212], [-9.913, 7.982, 7.212], [-8.11, 5.526, 7.212], [-6.308, 3.07, 7.212], [-4.506, 0.614, 7.212], [-2.704, 9.21, 7.212], [-12.616, 6.14, 7.212], [-10.814, 3.684, 7.212], [-9.012, 1.228, 7.212], [-7.209, 9.824, 7.212], [-13.518, 1.842, 7.212], [-11.715, 10.438, 7.212], [-13.968, 10.745, 7.038], [-12.166, 8.289, 7.038], [-2.253, 0.307, 7.038], [-0.451, 8.903, 7.038], [-14.869, 6.447, 7.038], [-13.067, 3.991, 7.038], [-11.265, 1.535, 7.038], [-6.759, 0.921, 7.038], [-4.956, 9.517, 7.038], [-3.154, 7.061, 7.038], [-1.352, 4.605, 7.038], [-15.77, 2.149, 7.038], [-9.462, 10.131, 7.038], [-7.66, 7.675, 7.038], [-5.858, 5.219, 7.038], [-4.055, 2.763, 7.038], [-10.363, 5.833, 7.038], [-8.561, 3.377, 7.038]]}}], "notes_on_the_results": {"notes": ["some of the sheet's atoms lie about a bond's length from the contact's, so mixed states may lie in its gap"]}, "run_times": ["starting structure from the learned potential PET-MAD, 2 runs (180 to 216 atoms): 97 to 136 s each on 16 vCPUs (Intel Xeon).", "r²SCAN+rVV10 relaxation in our DFT code, 3 runs (180 to 216 atoms): 3,531 to 5,631 s each on 60 vCPUs (AMD EPYC, Intel Xeon).", "r²SCAN+rVV10 single point in our DFT code, 2 runs (180 to 216 atoms): 347 to 354 s each on 60 vCPUs (AMD EPYC).", "r²SCAN+rVV10 single points on the whole and its two parts in our DFT code, 2 runs (180 to 216 atoms): 274 to 586 s each on 60 vCPUs (AMD EPYC)."]}